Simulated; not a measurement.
{"formula": "MgSiO3", "space_group": "Pnma", "property": "point defect", "of": {"defect": "Si on Mg's site"}, "method": {"name": "HSE06 supercell at one k-point, with the atoms held where r²SCAN left them after a search in PBEsol, and corrected for its size", "program": "VASP 6.6.1, with our DFT code for the band gap and the permittivities, and pydefect 0.10.1 for the correction"}, "notes": ["Charges from +2 to −2 were calculated, in a supercell of 80 atoms whose images lie 9.5 Å apart. There, at one mean-value k-point, away from Γ, VASP relaxed 20 defect structures with PBEsol, and then, with r²SCAN, the best at each charge that the defect held. A relaxation stops, often at its first step in the second functional, once it is predicted to gain under 4 meV more in the first or 8 meV in the second, and that gain is counted. One that runs out of steps may have up to 50 meV left. The size correction (after Kumagai and Oba) uses a static permittivity of 13 to 24 by axis.", "Only the nearest neighbours are listed, so longer bonds may be left out.", "The remaining notes are on the crystal's structure and ground state.", "The measured crystal that matches it was made under high pressure, and may be only metastable at normal pressure.", "A real form can lie above another if it is made at high pressure or temperature. DFT can also misrank two forms, as r²SCAN puts rutile above anatase, and hcp Co above bcc.", "The gap in r²SCAN is typically 20 to 30% too narrow, by our tests."], "caution": "Some of these results are doubtful; see the notes after them.", "values": {"host_band_gap_eV": 7.93, "stable_charges": [2, 1, 0, -2], "further_charges_may_be_stable": true, "transition_levels": [{"charges": "+2/+1", "above_valence_band_eV": 4.83, "below_conduction_band_eV": 3.1}, {"charges": "+1/0", "above_valence_band_eV": 5.21, "below_conduction_band_eV": 2.72}, {"charges": "0/-2", "above_valence_band_eV": 7.01, "below_conduction_band_eV": 0.93}]}, "structure": {"cell": {"a": 4.933, "b": 6.899, "c": 4.774}, "sites": [["Mg", "4c", 0.0576, 0.25, 0.4849], ["Si", "4a", 0, 0, 0], ["O", "4c", 0.466, 0.25, 0.6034], ["O", "8d", 0.2015, 0.5534, 0.6965]], "relaxed_in": "r²SCAN", "starting_structure": "a measured one from the Crystallography Open Database"}, "ground_state": {"method": "r²SCAN", "program": "our DFT code", "energy_above_hull_meV_per_atom": 201, "magnetic_order": "none"}, "notes_on_the_results": {"notes": ["VASP then ran HSE06 on five of the defect's structures and on the perfect cell, with the atoms held. Those are the states that were stable in r²SCAN or might become so, and the hybrid hasn't tested any other charge. The valence-band top is the perfect cell's highest level, moved by r²SCAN's step from its k-point to the true top, and the gap of 7.9 eV is HSE06's by our DFT code.", "As the Fermi level rises through the gap, the defect's charge goes from +2 to +1, then 0, then −2. (+2/+1) lies 4.83 eV above the valence-band top and 3.10 eV below the conduction-band bottom. (+1/0) lies 5.21 eV above the valence-band top and 2.72 eV below the conduction-band bottom. (0/−2) lies 7.01 eV above the valence-band top and 0.93 eV below the conduction-band bottom. It takes more than one electron at once, but there the charge −1 lies 0.09 eV higher, so near that a negative U isn't shown.", "Counting from the valence-band top, the study from r²SCAN's energies, in the same gap, has (+2/+1) at 4.88 eV; (+1/0) at 5.45 eV; (0/−2) at 7.10 eV.", "At a charge of +2, it has 6 O at 1.77 to 1.97 Å, where Mg had 8 O at 2.02 to 2.43 Å (of which 2 O are now 2.71 to 2.82 Å away), and lies 0.4 Å off the site. At a charge of +1, with one unpaired electron and 56% of the atoms' spin on one Si, it has 5 O at 1.78 to 2.04 Å, where Mg had 8 O at 2.02 to 2.43 Å (of which 3 O are now 2.62 to 2.81 Å away), and lies 0.5 Å off the site. At a charge of 0, it has 5 O at 1.91 to 2.58 Å, where Mg had 8 O at 2.02 to 2.43 Å (of which 3 O are now 2.56 to 2.60 Å away), and lies 0.3 Å off the site. At a charge of −2, it has 3 O at 1.70 to 2.57 Å, where Mg had 8 O at 2.02 to 2.43 Å (of which 5 O are now 2.60 to 3.03 Å away), and lies 0.7 Å off the site.", "HSE06 often makes so wide a gap too narrow, by a few tenths of an eV or, in the widest, by over 2 eV, so levels may lie further from one edge or both than is given, and one just inside the true gap may be missed.", "The remaining notes are on the crystal's structure and ground state.", "The crystal lies 201 meV per atom above another structure of this formula, a measured one (COD 1548551) in space group P2_1/c."], "on_the_method": {"known_error": "This sort of defect wasn't checked systematically, but donors' levels deeper than 0.1 eV were 0.3 eV from measured ones on average, and anion vacancies' 0.5 eV."}}, "run_times": {"this_property": ["Our DFT code, r²SCAN single point (20 atoms, 72 k-points): 11 s on 4 vCPUs (Intel Xeon).", "Our DFT code, HSE06 single point with band energies (20 atoms, 32 k-points, bands at 1 k-point): 34 s on 16 vCPUs (Intel Xeon).", "Our DFT code, r²SCAN single point with band energies (20 atoms, 108 k-points, bands at 4 k-points): 12 s on 4 vCPUs (Intel Xeon).", "Our DFT code, r²SCAN DFPT Γ-point phonons, permittivity and Born charges with their ground state (20 atoms, 72 k-points, further k-points of its own for the field's response): 28 s on 16 vCPUs (AMD EPYC).", "pydefect, finite-size charge corrections, 23 runs: 2 to 3 s each on 4 vCPUs, summing to 47 s.", "Its runs, timed or not, include those on the perfect crystal, and the semilocal search for the defect's structures."]}}